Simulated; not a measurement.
{"formula": "NiS2", "space_group": "Pa-3", "property": "relaxed structure and ground state", "method": {"name": "PBE+D3", "program": "dft", "in_general": "The crystal is relaxed with density functional theory in a plane-wave PAW code, using PBE+D3, with spin. That is PBE, a GGA functional, with the D3(BJ) correction for dispersion forces. DFT starts from a learned potential's guess (PET-MAD or PET-OMat) where that lies near the starting structure, and from the starting structure too where the guess goes far. A few collinear magnetic orders are tried wherever a moment survives, and the relaxation keeps the starting symmetry unless such an order lowers it. All this is at 0 K, for perfectly ordered crystals, without zero-point energy, spin–orbit coupling or a Hubbard U.", "caveats": ["The ground state's runs didn't search the filling of the open d or f shell, so a state of lower energy, perhaps with a gap, may have been missed."]}, "caution": "Some of these results are doubtful; see the notes after them.", "values": {"volume_Å3_per_atom": 14.31, "density_g_per_cm3": 4.75, "formation_energy_eV_per_atom": -0.369, "band_gap_eV": 0.0, "magnetic_order": "antiferromagnetic", "net_spin_moment_μB_per_formula_unit": 0.0, "largest_atomic_spin_moment_μB": 0.54}, "structure": {"cell": {"a": 5.559}, "sites": [["Ni", "4a", 0, 0, 0], ["S", "8c", 0.3917, 0.3917, 0.3917]], "relaxed_in": "PBE+D3", "starting_structure": "a measured one from the Crystallography Open Database", "before_relaxation": {"space_group": "Pa-3", "cell": {"a": 5.686}, "sites": [["Ni", "4a", 0, 0, 0], ["S", "8c", 0.3948, 0.3948, 0.3948]]}}, "measured": ["Measured at 295 K: a = 5.686 Å (Zeitschrift für Kristallographie 186, 213, 1989; COD 9008392). The relaxed volume is 6.5% smaller. In the measured cell, the relaxed fractional coordinates put every atom within 0.04 Å of its measured place."], "notes_on_the_results": {"notes": ["Relaxed NiS₂: space group Pa-3, 12 atoms in the primitive cell, 14.31 Å³ per atom, 4.75 g/cm³", "Neighbours: Ni has 6 S at 2.34 Å [NiS₆ octahedron, angles 86 to 94°]. S has 1 S at 2.09 Å and 3 Ni at 2.34 Å. The shortest Ni–Ni distance is 3.93 Å.", "Formation energy: −0.369 eV per atom, from ferromagnetic fcc Ni (space group Fm-3m) and orthorhombic S₈ (space group Fddd).", "D3's coefficients for Ni aren't steady in this crystal. As its lengths go from 85% to 102%, their change moves D3's energy by 15.7 meV per atom, by the program s-dftd3. In our tests of HSE06+D3, crystals in which it moved by over 8 meV per atom typically came out 2% larger in volume than in r²SCAN+rVV10, and others 3% smaller. So this cell and its energy may be false.", "Magnetism: antiferromagnetic, with no net moment. Spins are opposed in 2/3 of the Ni–Ni pairs at 3.93 Å and in none at 5.56 Å. The spins form alternating (100) layers, 2.8 Å apart. The moments within atomic spheres, whose radii are about 0.4 of each atom's shortest bond and so grow with it, are Ni ±0.54 μB. A first search missed these moments, which only some starts reach. DFT often gives such a metal moments that the real one lacks, so these may not be real.", "This is the lowest state found from ten collinear starts. On the structure relaxed from parallel spins, rougher runs with fewer k-points give the states these energies in meV per Ni, by the share of Ni–Ni pairs that are opposed: this order (2/3 at 3.92 Å and none at 5.55 Å), −8.6; half at 3.92 Å and none at 5.55 Å (0.4 μB on Ni), −4.4; 2/3 at 3.92 Å and 1/3 at 5.55 Å (0.3 μB on Ni), −0.7; no moments, 0. With each relaxed and with the full k-points, this state lies 10.2 meV per Ni below the state without moments.", "This order strains the crystal by up to 0.9%, which is averaged out in the structure above. Before that averaging, Ni has 6 S (4 at 2.33 and 2 at 2.36 Å).", "Band gap (PBE+D3): none, so it is a metal. The density of states at the Fermi level, averaged over about 0.1 eV, is 0.50 per eV per atom."], "on_the_method": {"caveats": ["D3's coefficients for Ni aren't steady in this crystal. As its lengths go from 85% to 102%, their change moves D3's energy by 15.7 meV per atom, by the program s-dftd3. In our tests of HSE06+D3, crystals in which it moved by over 8 meV per atom typically came out 2% larger in volume than in r²SCAN+rVV10, and others 3% smaller. So this cell and its energy may be false.", "D3's coefficients change steeply with this crystal's size, which may have given it a false cell, energy, modulus or magnetic order."]}}, "run_times": {"this_calculation": ["PBE+D3 single point, 9 runs (12 atoms): from 3 s (250 k-points, light settings) to 25 s (54 k-points, spin-polarised) on 4 vCPUs, summing to 95 s.", "PBE+D3 single point, 6 runs (spin-polarised): from 8 s (12 atoms, 250 k-points, light settings) to 52 s (24 atoms, 128 k-points, light settings) on 16 vCPUs, summing to 2.7 min.", "PBE+D3 relaxation, 2 runs (12 atoms, 250 k-points): 12 s (5 steps) and 19 s (4 steps) on 4 vCPUs.", "PBE+D3 relaxation (12 atoms, 250 k-points, spin-polarised, 7 steps): 44 s on 16 vCPUs (AMD EPYC).", "PBE+D3 single point with band energies (12 atoms, 500 k-points, bands at 358 k-points, spin-polarised): 34 s on 16 vCPUs (AMD EPYC).", "s-dftd3, D3 dispersion energies at several volumes (12 atoms): 2 s on 4 vCPUs (AMD EPYC).", "Together these used 72 vCPU-minutes."]}}